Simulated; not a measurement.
{"formula": "Na2BaMg(PO4)2", "space_group": "P-3m1", "property": "relaxed structure and formation energy", "method": {"name": "r²SCAN", "program": "dft", "known_error": "On oxides and halides in our tests, it missed measured formation enthalpies by 0.07 eV per atom and volumes by 1% on average. Its competing phases and elements may have used any of our builds. Put on one zero, their energies agreed within 0.13 meV per atom in nine of ten, but about one magnetic run in fifty ended in another state."}, "notes": ["A learned potential took the relaxation's first steps, and DFT finished it. No distortion of lower symmetry was looked for, except any that an order of spins or orbitals brings, so the crystal may be unstable against one.", "The hull is built from a list of measured and predicted phases of these elements, in the same method. Most of those were relaxed by a learned potential and then loosely by DFT, which in a few left the potential's cell as it was.", "A label such as O1 counts that element's sites, in the structure's order.", "The gap in r²SCAN is typically 20 to 30% too narrow, by our tests."], "values": {"formation_energy_eV_per_atom": -2.804, "energy_above_hull_meV_per_atom": 5, "cohesive_energy_eV_per_atom": 5.33, "band_gap_eV": 5.87, "gap_is_direct": false, "least_direct_gap_eV": 5.9, "density_g_per_cm3": 3.87, "volume_Å3_per_atom": 12.19, "magnetic_order": "none", "dimensions_of_bonding": 3, "is_polar": false, "nearest_neighbours_Å": {"P–O": 1.53, "Mg–O": 2.06, "Na–O": 2.38, "Ba–O": 2.76}, "neighbours": {"Na": "10 O (1 at 2.38, 6 at 2.67 and 3 at 2.87 Å)", "Ba": "12 O (6 at 2.76 and 6 at 3.08 Å)", "Mg": "6 O at 2.06 Å [MgO₆ octahedron]", "P": "4 O (1 at 1.53 and 3 at 1.54 Å)", "O1": "1 P at 1.53 Å, 1 Na at 2.38 Å and 3 Ba at 3.08 Å", "O2": "1 P at 1.54 Å, 1 Mg at 2.06 Å, 3 Na (2 at 2.67 and 1 at 2.87 Å) and 1 Ba at 2.76 Å"}, "shortest_distances_of_other_pairs_Å": {"Na–P": 3.04, "Na–Mg": 3.32, "Ba–Mg": 3.47, "Na–Ba": 3.8, "Na–Na": 3.95}, "lowest_mixture_of_other_formulas": [{"formula": "NaBaPO4", "space_group": "P3m1", "share_of_atoms": 0.5, "formation_energy_eV_per_atom": -2.858, "structure_is_from": "the Materials Project"}, {"formula": "NaMgPO4", "space_group": "P2_12_12_1", "share_of_atoms": 0.5, "formation_energy_eV_per_atom": -2.704, "structure_is_from": "the Materials Project"}], "energy_above_that_mixture_meV_per_atom": -23}, "measured": ["Measured at an unlisted temperature, in space group P-3: a = 5.304 Å and c = 6.991 Å (Yonesaki and Matsuda, Journal of Solid State Chemistry 184, 3247, 2011; COD 1548211). The relaxed volume is 0.2% larger. The relaxed crystal is more symmetric than the measured one: its cell's shape differs by strains of up to 0.8%, and its atoms are displaced by up to 0.24 Å.", "Measured on BaNa2MgP2O8 (P-3): volume 12.17 Å³/atom (diffraction)."], "structure": {"cell": {"a": 5.329, "c": 6.941}, "sites": [["Na", "2d", "1/3", "2/3", 0.322], ["Ba", "1a", 0, 0, 0], ["Mg", "1b", 0, 0, 0.5], ["P", "2d", "1/3", "2/3", 0.7593], ["O", "2d", "1/3", "2/3", 0.9793], ["O", "6i", 0.1771, 0.8229, 0.6798]], "relaxed_in": "r²SCAN", "before_relaxation": {"source": "a calculated one from the Materials Project", "space_group": "P-3m1", "cell": {"a": 5.384, "c": 7.063}, "sites": [["Na", "2d", "1/3", "2/3", 0.3191], ["Ba", "1a", 0, 0, 0], ["Mg", "1b", 0, 0, 0.5], ["P", "2d", "1/3", "2/3", 0.7568], ["O", "2d", "1/3", "2/3", 0.9746], ["O", "6i", 0.1771, 0.8229, 0.6787]]}}, "notes_on_the_results": {"notes": ["Through its 10 O, Na shares faces with 3 Na, 3 Ba, 3 Mg and 1 P, edges with 3 P, and corners with 6 Na, 3 Ba and 1 P. Through its 12 O, Ba shares faces with 6 Na and 2 Mg, edges with 6 Ba and 6 P, and corners with 6 Na. Through its 6 O, Mg shares faces with 6 Na and 2 Ba, and corners with 6 P. Through its 4 O, P shares a face with 1 Na, edges with 3 Na and 3 Ba, and corners with 1 Na and 3 Mg.", "The formation energy is relative to bcc Na, bcc Ba, hcp Mg, black P (measured enthalpies usually start from red P or else from white P, which lies higher) and O₂ molecules.", "The crystal lies 5 meV per atom above another structure of this formula, a measured one (COD 1548211) in space group P-3. That structure has a formation energy of −2.809 eV per atom and 12.1 Å³ per atom, and is listed with 14 atoms in its primitive cell. On its own mesh of k-points, that structure's gap is 6.1 eV in r²SCAN.", "The relaxed crystal is itself among the listed phases, one from the Materials Project, and the Materials Project or the COD lists a sample in its space group.", "No moments survive from a start with parallel spins.", "The band gap is indirect, from K to Γ. The least direct gap lies at Γ."]}, "run_times": {"relaxation_and_ground_state": ["The learned potential PET-MAD, first guess at the structure, which DFT may not use (14 atoms): 10 s on 4 vCPUs (Intel Xeon).", "r²SCAN single point, 2 runs (14 atoms): 11 s (72 k-points, spin-polarised) and 11 s (288 k-points) on 4 vCPUs (AMD EPYC).", "r²SCAN relaxation (14 atoms, 72 k-points, 6 steps): 14 s on 4 vCPUs (AMD EPYC).", "r²SCAN single point with band energies, 3 runs (14 atoms, 72 k-points): from 10 s (bands at 21 k-points) to 16 s (bands at 61 k-points) on 4 vCPUs (AMD EPYC), summing to 37 s.", "Together these used 5.5 vCPU-minutes."]}}